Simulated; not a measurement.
{"pair": "Si–Ga", "atomic_numbers": [14, 31], "series": ["Short-range repulsion between Si and another atom", "Short-range repulsion between Ga and another atom"], "about": "The energy of two neutral atoms as they're pushed together, over that of the separate atoms in the same method. It sets how an ion scatters and slows in plasma etching, sputtering and implantation. Each value is that of the lowest electronic state found with the nuclei at rest. A real collision can be too fast to stay in that state, and can eject electrons, and in a solid the neighbours change the last few eV.", "method": "All-electron calculations in PySCF, spin-unrestricted, with scalar relativity (spin-free X2C), Gaussian nuclei, density fitting and no spin–orbit coupling. The basis is Dyall's uncontracted all-electron triple-zeta one, to which we added even-tempered diffuse functions, and d and f functions in its gaps. It has no counterpoise correction. Of the functionals, r²SCAN is the main one, and only ωB97M-V has a term for dispersion.", "search": "At each distance r²SCAN searched the spins and the numbers of filled σ, π, δ and φ orbitals, in the like double-zeta basis, with real orbitals and the symmetry C2v. It moved one electron at a time, tried the neighbouring distances' configurations and orbitals, and tried opposite spins on the two atoms. The other methods ranked up to twelve of its configurations within 2 eV of its lowest, in that basis. Its own lowest few and each of theirs were then run in the triple-zeta basis, where each method gives its lowest. They all start from r²SCAN's orbitals, so they can miss a state that it puts higher or lacks, as where Hartree–Fock would part the two spins further, or slide into another of the same symmetry. No solution's stability was tested, so one may be a saddle point, and too high. For each free atom, up to eight within 2 eV were run in every method. A d-block atom was also run from every high-spin filling of its s and d orbitals, and of their hybrids. Under about 100 eV, Hartree–Fock then made a like search of its own for the pair, and gives the lower of its two results. MP2 and CCSD(T) weren't run on that search's states.", "correlated_methods": "CCSD(T) is unrestricted MP2 in the triple-zeta basis, plus the difference between CCSD(T) and MP2 in the double-zeta one, without its highest empty orbitals. For the pair it's the lowest over the configurations that are lowest in r²SCAN, ωB97M-V or MP2. A run with an amplitude over 0.6 has broken down, and isn't counted, for the pair or for an atom. CCSD(T) also needs the same Hartree–Fock determinant in both bases. So under 100 eV it isn't given where a jump in the difference between their MP2 correlation energies suggests otherwise, as at about 0.2% of points. MP2 and CCSD(T) correlate the outer 33 of the 45 electrons, and are given only at distances where a gap still lies between those and the rest. In MP2 tests of four heavy pairs that freeze shallow shells, that raised the repulsion by up to 4% at 20 to 110 eV, and by up to 16% at a few eV.", "formulas": "ZBL, Kr–C and Molière aren't calculations of this pair. They're the general screened Coulomb formulas that simulators of sputtering and implantation use, with the last two on Firsov's screening length, as in SDTrimSP's manual (Mutzke et al., report IPP 2019-02).", "numerical_checks": "A sample of 89 pairs was searched again, about twice as widely. Atoms with open d shells are the hardest to search, and there is one such atom in 39 of those pairs, and two in 14. Of the sample's 1845 distances, the second search was over 0.05 eV lower at 5 (at worst by 0.08 eV, for Mg–La at 2.2 Å, or 4% of its energy of 2.11 eV), and the first at 4 (at worst by 0.12 eV, for Br–Zr at 2 Å, or 7.1% of its energy of -1.67 eV). At 24 test geometries of 12 pairs, a much finer grid, exact integrals on the same density, and dropping fewer nearly dependent functions each moved r²SCAN's repulsion by at most 0.004 eV, and at most 0.7%.", "lab_check": "This sort of pair hasn't been checked against measurements, which we have only for pairs of noble gases. Pairs of noble gases missed our check against 26 curves of 14 pairs, which were fitted to the scattering of fast beams between 1954 and 1974, and mostly come from one review (Leonas, Sov. Phys. Usp. 15, 266 (1973)). At the middles of those curves, from 0.4 to 78 eV, r²SCAN's closest approach is off by a mean 5.4% (the mark was 5%, the signed mean is +3.7% and the worst 13%), CCSD(T)'s by 5.4% and the ZBL formula's by 9.7%. In its changes between pairs, of a mean 0.61 Å, r²SCAN is off by 21% (the mark was a third), with the right sign in 219 of the 222 over 0.1 Å.", "doubts": ["Some of these results are doubtful; see the notes after them."], "free_atoms_in_r²SCAN": {"Si": {"spin": 2, "highest_filled_level_eV": -4.9}, "Ga": {"spin": 1, "highest_filled_level_eV": -3.18}}, "energies_eV": [{"distance_Å": 0.2, "r²SCAN": 8277.5, "LDA": 8261.2, "PBE0": 8274.4, "ωB97M-V": 8278.2, "Hartree–Fock": 8284.2, "MP2": 8280.1, "CCSD(T)": 8279.8, "ZBL": 8156.3, "Kr–C": 8254.7, "Molière": 7986.0}, {"distance_Å": 0.25, "r²SCAN": 5186.8, "LDA": 5174.0, "PBE0": 5184.4, "ωB97M-V": 5187.7, "Hartree–Fock": 5191.5, "MP2": 5188.8, "CCSD(T)": 5188.3, "ZBL": 5074.3, "Kr–C": 5199.3, "Molière": 5116.6}, {"distance_Å": 0.3, "r²SCAN": 3389.3, "LDA": 3378.4, "PBE0": 3388.3, "ωB97M-V": 3390.8, "Hartree–Fock": 3397.7, "MP2": 3391.5, "CCSD(T)": 3392.0, "ZBL": 3338.1, "Kr–C": 3464.0, "Molière": 3498.1}, {"distance_Å": 0.35, "r²SCAN": 2284.8, "LDA": 2275.5, "PBE0": 2283.8, "ωB97M-V": 2286.0, "Hartree–Fock": 2291.0, "MP2": 2286.8, "CCSD(T)": 2287.0, "ZBL": 2288.6, "Kr–C": 2401.2, "Molière": 2503.8}, {"distance_Å": 0.4, "r²SCAN": 1591.0, "LDA": 1583.3, "PBE0": 1590.0, "ωB97M-V": 1591.9, "Hartree–Fock": 1594.8, "MP2": 1592.1, "CCSD(T)": 1592.1, "ZBL": 1620.6, "Kr–C": 1714.9, "Molière": 1852.5}, {"distance_Å": 0.45, "r²SCAN": 1146.7, "LDA": 1140.1, "PBE0": 1145.8, "ωB97M-V": 1147.6, "Hartree–Fock": 1149.8, "MP2": 1147.6, "CCSD(T)": 1147.5, "ZBL": 1177.8, "Kr–C": 1254.1, "Molière": 1404.5}, {"distance_Å": 0.5, "r²SCAN": 853.2, "LDA": 847.4, "PBE0": 852.5, "ωB97M-V": 854.1, "Hartree–Fock": 856.4, "MP2": 854.1, "CCSD(T)": 854.0, "ZBL": 874.6, "Kr–C": 935.2, "Molière": 1084.5}, {"distance_Å": 0.6, "r²SCAN": 496.3, "LDA": 491.4, "PBE0": 496.4, "ωB97M-V": 497.2, "Hartree–Fock": 501.3, "MP2": 497.3, "CCSD(T)": 497.8, "ZBL": 507.4, "Kr–C": 545.2, "Molière": 672.2}, {"distance_Å": 0.7, "r²SCAN": 283.3, "LDA": 280.0, "PBE0": 283.6, "ωB97M-V": 284.1, "Hartree–Fock": 286.7, "MP2": 283.6, "CCSD(T)": 284.0, "ZBL": 310.1, "Kr–C": 334.0, "Molière": 431.6}, {"distance_Å": 0.8, "r²SCAN": 165.3, "LDA": 163.0, "PBE0": 165.7, "ωB97M-V": 166.1, "Hartree–Fock": 167.8, "MP2": 165.4, "CCSD(T)": 165.7, "ZBL": 196.9, "Kr–C": 212.6, "Molière": 283.8}, {"distance_Å": 0.9, "r²SCAN": 100.9, "LDA": 99.12, "PBE0": 101.4, "ωB97M-V": 101.6, "Hartree–Fock": 103.2, "MP2": 101.0, "CCSD(T)": 101.3, "ZBL": 128.8, "Kr–C": 139.5, "Molière": 189.8}, {"distance_Å": 1.0, "r²SCAN": 64.39, "LDA": 62.82, "PBE0": 64.92, "ωB97M-V": 65.06, "Hartree–Fock": 66.7, "MP2": 64.5, "CCSD(T)": 64.86, "ZBL": 86.28, "Kr–C": 93.61, "Molière": 128.6}, {"distance_Å": 1.1, "r²SCAN": 42.15, "LDA": 40.76, "PBE0": 42.66, "ωB97M-V": 42.76, "Hartree–Fock": 44.79, "MP2": 42.27, "CCSD(T)": 42.66, "ZBL": 58.97, "Kr–C": 63.99, "Molière": 88.07}, {"distance_Å": 1.2, "r²SCAN": 27.88, "LDA": 26.62, "PBE0": 28.37, "ωB97M-V": 28.44, "Hartree–Fock": 30.62, "MP2": 28.01, "CCSD(T)": 28.43, "ZBL": 41.01, "Kr–C": 44.38, "Molière": 60.81}, {"distance_Å": 1.3, "r²SCAN": 18.28, "LDA": 17.11, "PBE0": 18.74, "ωB97M-V": 18.8, "Hartree–Fock": 21.07, "MP2": 18.5, "CCSD(T)": 18.85, "ZBL": 28.96, "Kr–C": 31.14, "Molière": 42.28}, {"distance_Å": 1.4, "r²SCAN": 11.64, "LDA": 10.54, "PBE0": 12.06, "ωB97M-V": 12.14, "Hartree–Fock": 14.38, "MP2": 11.77, "CCSD(T)": 12.18, "ZBL": 20.75, "Kr–C": 22.05, "Molière": 29.57}, {"distance_Å": 1.5, "r²SCAN": 7.009, "LDA": 5.99, "PBE0": 7.391, "ωB97M-V": 7.493, "Hartree–Fock": 9.645, "MP2": 7.121, "CCSD(T)": 7.515, "ZBL": 15.06, "Kr–C": 15.73, "Molière": 20.79}, {"distance_Å": 1.6, "r²SCAN": 3.805, "LDA": 2.861, "PBE0": 4.153, "ωB97M-V": 4.278, "Hartree–Fock": 6.301, "MP2": 3.909, "CCSD(T)": 4.264, "ZBL": 11.06, "Kr–C": 11.29, "Molière": 14.68}, {"distance_Å": 1.8, "r²SCAN": 0.193, "LDA": -0.622, "PBE0": 0.48, "ωB97M-V": 0.646, "Hartree–Fock": 1.896, "MP2": 0.294, "CCSD(T)": 0.558, "ZBL": 6.163, "Kr–C": 5.905, "Molière": 7.403}, {"distance_Å": 2.0, "r²SCAN": -1.686, "LDA": -2.201, "PBE0": -1.505, "ωB97M-V": -1.278, "Hartree–Fock": -0.303, "MP2": -1.471, "CCSD(T)": -1.307, "ZBL": 3.568, "Kr–C": 3.135, "Molière": 3.78}, {"distance_Å": 2.2, "r²SCAN": -2.467, "LDA": -2.929, "PBE0": -2.321, "ωB97M-V": -2.071, "Hartree–Fock": -1.225, "MP2": -2.249, "CCSD(T)": -2.122, "ZBL": 2.133, "Kr–C": 1.683, "Molière": 1.95}], "closest_approach": {"about": "The turning point of a head-on collision with that energy in the centre-of-mass frame, by interpolating each method's energies.", "values": [{"energy_eV": 1, "distance_Å": {"r²SCAN": 1.742, "LDA": 1.687, "PBE0": 1.762, "ωB97M-V": 1.774, "Hartree–Fock": 1.864, "MP2": 1.747, "CCSD(T)": 1.767, "ZBL": 2.514, "Kr–C": 2.37, "Molière": 2.404}, "formulas'_errors_in_%_of_r²SCAN's_distance": {"ZBL": 44.3, "Kr–C": 36.1, "Molière": 38.0}, "of_the_methods_but_Hartree–Fock": {"spread_in_%_of_r²SCAN's_distance": 5.0, "against_ZBL": "all stop the atoms closer together"}}, {"energy_eV": 3, "distance_Å": {"r²SCAN": 1.634, "LDA": 1.594, "PBE0": 1.649, "ωB97M-V": 1.655, "Hartree–Fock": 1.736, "MP2": 1.638, "CCSD(T)": 1.653, "ZBL": 2.066, "Kr–C": 2.014, "Molière": 2.07}, "formulas'_errors_in_%_of_r²SCAN's_distance": {"ZBL": 26.5, "Kr–C": 23.3, "Molière": 26.7}, "of_the_methods_but_Hartree–Fock": {"spread_in_%_of_r²SCAN's_distance": 3.7, "against_ZBL": "all stop the atoms closer together"}}, {"energy_eV": 10, "distance_Å": {"r²SCAN": 1.431, "LDA": 1.41, "PBE0": 1.44, "ωB97M-V": 1.442, "Hartree–Fock": 1.491, "MP2": 1.434, "CCSD(T)": 1.442, "ZBL": 1.633, "Kr–C": 1.637, "Molière": 1.712}, "formulas'_errors_in_%_of_r²SCAN's_distance": {"ZBL": 14.1, "Kr–C": 14.4, "Molière": 19.6}, "of_the_methods_but_Hartree–Fock": {"spread_in_%_of_r²SCAN's_distance": 2.2, "against_ZBL": "all stop the atoms closer together"}}, {"energy_eV": 30, "distance_Å": {"r²SCAN": 1.182, "LDA": 1.172, "PBE0": 1.186, "ωB97M-V": 1.187, "Hartree–Fock": 1.205, "MP2": 1.183, "CCSD(T)": 1.187, "ZBL": 1.29, "Kr–C": 1.311, "Molière": 1.396}, "formulas'_errors_in_%_of_r²SCAN's_distance": {"ZBL": 9.1, "Kr–C": 10.9, "Molière": 18.1}, "of_the_methods_but_Hartree–Fock": {"spread_in_%_of_r²SCAN's_distance": 1.3, "against_ZBL": "all stop the atoms closer together"}}, {"energy_eV": 100, "distance_Å": {"r²SCAN": 0.902, "LDA": 0.898, "PBE0": 0.903, "ωB97M-V": 0.903, "Hartree–Fock": 0.907, "MP2": 0.902, "CCSD(T)": 0.903, "ZBL": 0.963, "Kr–C": 0.983, "Molière": 1.066}, "formulas'_errors_in_%_of_r²SCAN's_distance": {"ZBL": 6.7, "Kr–C": 9.0, "Molière": 18.2}, "of_the_methods_but_Hartree–Fock": {"spread_in_%_of_r²SCAN's_distance": 0.6, "against_ZBL": "all stop the atoms closer together"}}, {"energy_eV": 300, "distance_Å": {"r²SCAN": 0.69, "LDA": 0.688, "PBE0": 0.69, "ωB97M-V": 0.69, "Hartree–Fock": 0.692, "MP2": 0.69, "CCSD(T)": 0.69, "ZBL": 0.707, "Kr–C": 0.723, "Molière": 0.787}, "formulas'_errors_in_%_of_r²SCAN's_distance": {"ZBL": 2.5, "Kr–C": 4.9, "Molière": 14.1}, "of_the_methods_but_Hartree–Fock": {"spread_in_%_of_r²SCAN's_distance": 0.4, "against_ZBL": "all stop the atoms closer together"}}, {"energy_eV": 1000, "distance_Å": {"r²SCAN": 0.4727, "LDA": 0.4716, "PBE0": 0.4725, "ωB97M-V": 0.4728, "Hartree–Fock": 0.4732, "MP2": 0.4728, "CCSD(T)": 0.4728, "ZBL": 0.4771, "Kr–C": 0.4883, "Molière": 0.516}, "formulas'_errors_in_%_of_r²SCAN's_distance": {"ZBL": 0.9, "Kr–C": 3.3, "Molière": 9.2}, "of_the_methods_but_Hartree–Fock": {"spread_in_%_of_r²SCAN's_distance": 0.3, "against_ZBL": "all stop the atoms closer together"}}, {"energy_eV": 3000, "distance_Å": {"r²SCAN": 0.3151, "LDA": 0.3146, "PBE0": 0.315, "ωB97M-V": 0.3151, "Hartree–Fock": 0.3154, "MP2": 0.3152, "CCSD(T)": 0.3152, "ZBL": 0.3137, "Kr–C": 0.3191, "Molière": 0.3223}, "formulas'_errors_in_%_of_r²SCAN's_distance": {"ZBL": -0.4, "Kr–C": 1.3, "Molière": 2.3}, "of_the_methods_but_Hartree–Fock": {"spread_in_%_of_r²SCAN's_distance": 0.2, "against_ZBL": "all stop the atoms farther apart"}}]}, "momentum_transfer_cross_section": {"about": "The classical scattering integral of 1 − cos θ over the impact area, at that energy in the centre-of-mass frame, by our own quadrature. A calculated curve counts only where it's positive, so the pair's attraction is left out. The nuclear stopping is the energy that the moving atom loses to one at rest, integrated over the impact area, and so is that area times half its loss in a head-on collision. It's for the elements' mean masses, and leaves out electronic stopping.", "values": [{"energy_eV": 100, "area_Å²": {"r²SCAN": 3.06, "LDA": 3.03, "PBE0": 3.07, "ωB97M-V": 3.07, "Hartree–Fock": 3.11, "MP2": 3.06, "CCSD(T)": 3.07, "ZBL": 3.5, "Kr–C": 3.65, "Molière": 4.25}, "formulas'_errors_in_%_of_r²SCAN's_area": {"ZBL": 14.2, "Kr–C": 19.2, "Molière": 38.7}, "nuclear_stopping": {"Si on Ga": {"energy_in_the_laboratory_eV": 140, "eV_Å²": {"r²SCAN": 176.0, "ZBL": 201.0}}, "Ga on Si": {"energy_in_the_laboratory_eV": 348, "eV_Å²": {"r²SCAN": 437.0, "ZBL": 499.0}}}}, {"energy_eV": 300, "area_Å²": {"r²SCAN": 1.8, "LDA": 1.79, "PBE0": 1.8, "ωB97M-V": 1.8, "Hartree–Fock": 1.81, "MP2": 1.8, "CCSD(T)": 1.8, "ZBL": 1.96, "Kr–C": 2.05, "Molière": 2.43}, "formulas'_errors_in_%_of_r²SCAN's_area": {"ZBL": 8.6, "Kr–C": 13.7, "Molière": 34.9}, "nuclear_stopping": {"Si on Ga": {"energy_in_the_laboratory_eV": 421, "eV_Å²": {"r²SCAN": 310.0, "ZBL": 337.0}}, "Ga on Si": {"energy_in_the_laboratory_eV": 1045, "eV_Å²": {"r²SCAN": 770.0, "ZBL": 837.0}}}}, {"energy_eV": 1000, "area_Å²": {"r²SCAN": 0.92, "LDA": 0.915, "PBE0": 0.92, "ωB97M-V": 0.921, "Hartree–Fock": 0.923, "MP2": 0.921, "CCSD(T)": 0.921, "ZBL": 0.935, "Kr–C": 0.98, "Molière": 1.13}, "formulas'_errors_in_%_of_r²SCAN's_area": {"ZBL": 1.7, "Kr–C": 6.6, "Molière": 23.1}, "nuclear_stopping": {"Si on Ga": {"energy_in_the_laboratory_eV": 1403, "eV_Å²": {"r²SCAN": 528.0, "ZBL": 537.0}}, "Ga on Si": {"energy_in_the_laboratory_eV": 3483, "eV_Å²": {"r²SCAN": 1310.0, "ZBL": 1330.0}}}}, {"energy_eV": 3000, "area_Å²": {"r²SCAN": 0.426, "LDA": 0.425, "PBE0": 0.426, "ωB97M-V": 0.426, "Hartree–Fock": 0.427, "MP2": 0.427, "CCSD(T)": 0.427, "ZBL": 0.428, "Kr–C": 0.447, "Molière": 0.478}, "formulas'_errors_in_%_of_r²SCAN's_area": {"ZBL": 0.4, "Kr–C": 4.8, "Molière": 12.2}, "nuclear_stopping": {"Si on Ga": {"energy_in_the_laboratory_eV": 4208, "eV_Å²": {"r²SCAN": 734.0, "ZBL": 738.0}}, "Ga on Si": {"energy_in_the_laboratory_eV": 10448, "eV_Å²": {"r²SCAN": 1820.0, "ZBL": 1830.0}}}}]}, "electronic_states": {"about": "In r²SCAN. The screening is the energy as a share of the bare nuclei's repulsion. The spin is the excess of electrons with one spin over those with the other, or 2S. Where S² is well over S(S + 1), the determinant mixes several spin states, and its spin needn't be the true ground state's. Other methods' spins are given where their lowest configuration's differs. A dipole is positive if the second atom's end is. The next configuration's energy is over the lowest's, and is given only where one that was run lies within 1 eV. It has to differ in its numbers of σ, π, δ or φ electrons, or of doubly filled orbitals.", "values": [{"distance_Å": 0.2, "screening": 0.265, "electrons": "21 σ, 20 π, 4 δ", "spin": 1, "S²": 0.75, "highest_filled_level_eV": -4.0, "dipole_D": -0.15, "starts_tried": 7}, {"distance_Å": 0.25, "screening": 0.207, "electrons": "21 σ, 20 π, 4 δ", "spin": 1, "S²": 0.75, "highest_filled_level_eV": -3.68, "dipole_D": -0.32, "starts_tried": 8}, {"distance_Å": 0.3, "screening": 0.163, "electrons": "21 σ, 20 π, 4 δ", "spin": 1, "S²": 0.75, "highest_filled_level_eV": -2.87, "dipole_D": 0.85, "next_configuration_eV": 0.28, "starts_tried": 13}, {"distance_Å": 0.35, "screening": 0.128, "electrons": "20 σ, 21 π, 4 δ", "spin": 1, "S²": 0.75, "highest_filled_level_eV": -1.77, "dipole_D": -2.1, "next_configuration_eV": 0.36, "starts_tried": 8}, {"distance_Å": 0.4, "screening": 0.102, "electrons": "21 σ, 20 π, 4 δ", "spin": 1, "S²": 0.75, "highest_filled_level_eV": -2.25, "dipole_D": -0.22, "next_configuration_eV": 0.12, "starts_tried": 8}, {"distance_Å": 0.45, "screening": 0.0826, "electrons": "21 σ, 20 π, 4 δ", "spin": 1, "S²": 0.75, "highest_filled_level_eV": -2.5, "dipole_D": -0.03, "starts_tried": 6}, {"distance_Å": 0.5, "screening": 0.0683, "electrons": "21 σ, 20 π, 4 δ", "spin": 1, "S²": 0.76, "highest_filled_level_eV": -3.44, "dipole_D": 0.54, "starts_tried": 6}, {"distance_Å": 0.6, "screening": 0.0477, "electrons": "21 σ, 20 π, 4 δ", "spin": 1, "S²": 0.76, "highest_filled_level_eV": -6.79, "dipole_D": 1.76, "starts_tried": 6}, {"distance_Å": 0.7, "screening": 0.0317, "electrons": "21 σ, 20 π, 4 δ", "spin": 1, "S²": 0.76, "highest_filled_level_eV": -7.53, "dipole_D": 0.55, "starts_tried": 6}, {"distance_Å": 0.8, "screening": 0.0212, "electrons": "21 σ, 20 π, 4 δ", "spin": 1, "S²": 0.76, "highest_filled_level_eV": -7.13, "dipole_D": 0.37, "next_configuration_eV": 0.91, "starts_tried": 6}, {"distance_Å": 0.9, "screening": 0.0145, "electrons": "21 σ, 20 π, 4 δ", "spin": 1, "S²": 0.76, "highest_filled_level_eV": -6.72, "dipole_D": 0.27, "next_configuration_eV": 0.39, "starts_tried": 6}, {"distance_Å": 1.0, "screening": 0.0103, "electrons": "22 σ, 19 π, 4 δ", "spin": 1, "S²": 0.76, "highest_filled_level_eV": -6.71, "dipole_D": 0.06, "next_configuration_eV": 0.01, "starts_tried": 6}, {"distance_Å": 1.1, "screening": 0.00742, "electrons": "22 σ, 19 π, 4 δ", "spin": 1, "S²": 0.76, "highest_filled_level_eV": -6.45, "dipole_D": 0.17, "next_configuration_eV": 0.37, "starts_tried": 7}, {"distance_Å": 1.2, "screening": 0.00535, "electrons": "22 σ, 19 π, 4 δ", "spin": 1, "S²": 0.76, "highest_filled_level_eV": -6.19, "dipole_D": 0.31, "next_configuration_eV": 0.72, "starts_tried": 6}, {"distance_Å": 1.3, "screening": 0.0038, "electrons": "22 σ, 19 π, 4 δ", "spin": 1, "S²": 0.76, "highest_filled_level_eV": -5.94, "dipole_D": 0.47, "starts_tried": 9}, {"distance_Å": 1.4, "screening": 0.00261, "electrons": "22 σ, 19 π, 4 δ", "spin": 1, "S²": 0.76, "highest_filled_level_eV": -5.69, "dipole_D": 0.63, "starts_tried": 10}, {"distance_Å": 1.5, "screening": 0.00168, "electrons": "22 σ, 19 π, 4 δ", "spin": 1, "S²": 0.76, "highest_filled_level_eV": -5.47, "dipole_D": 0.79, "starts_tried": 11}, {"distance_Å": 1.6, "screening": 0.000974, "electrons": "22 σ, 19 π, 4 δ", "spin": 1, "S²": 0.76, "highest_filled_level_eV": -5.27, "dipole_D": 0.92, "next_configuration_eV": 0.96, "starts_tried": 11}, {"distance_Å": 1.8, "screening": 5.56e-05, "electrons": "22 σ, 19 π, 4 δ", "spin": 1, "S²": 0.76, "highest_filled_level_eV": -4.92, "dipole_D": 1.14, "spin_in_other_methods": {"Hartree–Fock": 3}, "next_configuration_eV": 0.14, "starts_tried": 15}, {"distance_Å": 2.0, "screening": -0.00054, "electrons": "23 σ, 18 π, 4 δ", "spin": 3, "S²": 3.75, "highest_filled_level_eV": -4.92, "dipole_D": 0.55, "next_configuration_eV": 0.45, "starts_tried": 14}, {"distance_Å": 2.2, "screening": -0.000868, "electrons": "23 σ, 18 π, 4 δ", "spin": 3, "S²": 3.75, "highest_filled_level_eV": -5.06, "dipole_D": 0.8, "next_configuration_eV": 0.89, "starts_tried": 15}]}, "convergence_with_the_basis": [{"distance_Å": 0.3, "r²SCAN_eV": {"double_zeta": 3437.7, "triple_zeta": 3389.3, "quadruple_zeta": 3386.1}, "triple_over_quadruple_in_%": 0.1}, {"distance_Å": 0.7, "r²SCAN_eV": {"double_zeta": 285.8, "triple_zeta": 283.3, "quadruple_zeta": 283.2}, "triple_over_quadruple_in_%": 0.1}, {"distance_Å": 1.2, "r²SCAN_eV": {"double_zeta": 28.21, "triple_zeta": 27.88, "quadruple_zeta": 27.78}, "triple_over_quadruple_in_%": 0.4}, {"distance_Å": 1.6, "r²SCAN_eV": {"double_zeta": 3.924, "triple_zeta": 3.805, "quadruple_zeta": 3.778}, "triple_over_quadruple_in_%": 0.7}], "against_VASP": {"about": "How close VASP's PAW files can come. These are other runs than those above: r²SCAN without spin and with Fermi smearing of 0.3 eV, for the pair and its atoms, so that both codes treat spin and occupations alike. The values are free energies. VASP had its PBE-made files, a cubic box of 11 Å and the stated cutoff. Its error is against PySCF with all electrons, and includes those of its frozen cores, its overlapping spheres, its cutoff and its box, and that of PySCF's basis. The box's reached 3.5% in tests with Cs, at 3 eV. VASP's error is given as a percentage only where the all-electron repulsion is over 3 eV. A null is a run that didn't converge or finish, as VASP's may not where its spheres overlap far.", "values": [{"distance_Å": 0.8, "all_electrons_eV": 165.4, "VASP_eV": {"Si and Ga at 400 eV": 91.3, "Si and Ga_d at 400 eV": 101.6, "Si_sv_GW and Ga_sv_GW at 900 eV": 277.4}, "error_in_%": {"Si and Ga at 400 eV": -44.8, "Si and Ga_d at 400 eV": -38.6, "Si_sv_GW and Ga_sv_GW at 900 eV": 67.7}}, {"distance_Å": 0.9, "all_electrons_eV": 100.8, "VASP_eV": {"Si and Ga at 400 eV": 68.44, "Si and Ga_d at 400 eV": 70.48, "Si_sv_GW and Ga_sv_GW at 900 eV": 152.7}, "error_in_%": {"Si and Ga at 400 eV": -32.1, "Si and Ga_d at 400 eV": -30.1, "Si_sv_GW and Ga_sv_GW at 900 eV": 51.5}}, {"distance_Å": 1.0, "all_electrons_eV": 64.09, "VASP_eV": {"Si and Ga at 400 eV": 50.85, "Si and Ga_d at 400 eV": 50.81, "Si_sv_GW and Ga_sv_GW at 900 eV": 85.4}, "error_in_%": {"Si and Ga at 400 eV": -20.7, "Si and Ga_d at 400 eV": -20.7, "Si_sv_GW and Ga_sv_GW at 900 eV": 33.3}}, {"distance_Å": 1.1, "all_electrons_eV": 41.93, "VASP_eV": {"Si and Ga at 400 eV": 37.19, "Si and Ga_d at 400 eV": 37.14, "Si_sv_GW and Ga_sv_GW at 900 eV": 49.48}, "error_in_%": {"Si and Ga at 400 eV": -11.3, "Si and Ga_d at 400 eV": -11.4, "Si_sv_GW and Ga_sv_GW at 900 eV": 18.0}}, {"distance_Å": 1.2, "all_electrons_eV": 27.71, "VASP_eV": {"Si and Ga at 400 eV": 26.5, "Si and Ga_d at 400 eV": 26.7, "Si_sv_GW and Ga_sv_GW at 900 eV": 29.92}, "error_in_%": {"Si and Ga at 400 eV": -4.4, "Si and Ga_d at 400 eV": -3.6, "Si_sv_GW and Ga_sv_GW at 900 eV": 8.0}}, {"distance_Å": 1.3, "all_electrons_eV": 18.13, "VASP_eV": {"Si and Ga at 400 eV": 18.18, "Si and Ga_d at 400 eV": 18.42, "Si_sv_GW and Ga_sv_GW at 900 eV": 18.7}, "error_in_%": {"Si and Ga at 400 eV": 0.3, "Si and Ga_d at 400 eV": 1.6, "Si_sv_GW and Ga_sv_GW at 900 eV": 3.1}}, {"distance_Å": 1.4, "all_electrons_eV": 11.5, "VASP_eV": {"Si and Ga at 400 eV": 11.84, "Si and Ga_d at 400 eV": 11.97, "Si_sv_GW and Ga_sv_GW at 900 eV": 11.68}, "error_in_%": {"Si and Ga at 400 eV": 2.9, "Si and Ga_d at 400 eV": 4.1, "Si_sv_GW and Ga_sv_GW at 900 eV": 1.5}}, {"distance_Å": 1.5, "all_electrons_eV": 6.876, "VASP_eV": {"Si and Ga at 400 eV": 7.186, "Si and Ga_d at 400 eV": 7.194, "Si_sv_GW and Ga_sv_GW at 900 eV": 6.945}, "error_in_%": {"Si and Ga at 400 eV": 4.5, "Si and Ga_d at 400 eV": 4.6, "Si_sv_GW and Ga_sv_GW at 900 eV": 1.0}}, {"distance_Å": 1.6, "all_electrons_eV": 3.67, "VASP_eV": {"Si and Ga at 400 eV": 3.897, "Si and Ga_d at 400 eV": 3.81, "Si_sv_GW and Ga_sv_GW at 900 eV": 3.689}, "error_in_%": {"Si and Ga at 400 eV": 6.2, "Si and Ga_d at 400 eV": 3.8, "Si_sv_GW and Ga_sv_GW at 900 eV": 0.5}}, {"distance_Å": 1.8, "all_electrons_eV": 0.011, "VASP_eV": {"Si and Ga at 400 eV": 0.129, "Si and Ga_d at 400 eV": 0.011, "Si_sv_GW and Ga_sv_GW at 900 eV": 0.007}}, {"distance_Å": 2.0, "all_electrons_eV": -1.578, "VASP_eV": {"Si and Ga at 400 eV": -1.516, "Si and Ga_d at 400 eV": -1.585, "Si_sv_GW and Ga_sv_GW at 900 eV": -1.581}}]}, "notes_on_the_results": {"doubts": ["At 0.6 Å a coupled-cluster amplitude is over 0.25, so one determinant describes the pair poorly, and MP2 and CCSD(T) are less sure there."]}, "run_times": ["a free atom's levels in PySCF, in r²SCAN and then Hartree–Fock, to choose its frozen core, 2 runs (1 atoms): 2 to 3 s each on 16 vCPUs (AMD EPYC).", "all-electron runs of a free atom in PySCF: a search of its configurations in r²SCAN, and then LDA, PBE0, ωB97M-V, Hartree–Fock, MP2 and CCSD(T), 2 runs (1 atoms): 12 to 21 s each on 16 vCPUs (AMD EPYC).", "all-electron runs of the pair at each distance in PySCF: a search of its configurations in r²SCAN, and then LDA, PBE0, ωB97M-V, Hartree–Fock, MP2 and CCSD(T) (2 atoms): 2,202 s on 32 vCPUs (AMD EPYC).", "a search of the pair's configurations, in all-electron Hartree–Fock in PySCF (2 atoms): 235 s on 16 vCPUs (AMD EPYC).", "all-electron r²SCAN single points without spin in PySCF, of the pair and its atoms (2 atoms): 46 s on 16 vCPUs (Intel Xeon)."]}